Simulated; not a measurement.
{"formula": "W4FeIr5", "space_group": "P4/mmm", "property": "orbital make-up of the electronic states", "method": {"name": "r²SCAN, with Löwdin's projections of the states", "program": "our DFT code", "known_error": "In our tests on 61 crystals, our DFT code and VASP agreed within 0.05 eV on a centre and 1 point on a share nine times in ten, but another choice of orbitals often changes a share by 10 to 60% of itself, and typically moves a centre by 0.1 eV, or by 0.3 for an early metal's d and 0.7 for a metal's p."}, "notes": ["Our DFT code projects the states on free atoms' orbitals, made orthogonal by Löwdin's method, and our own script averages over energy, so counts and shares are approximate.", "A shell's centre is the mean energy of the middle 80% of its filled states, over all its element's atoms, and its marks are the means around their 10% and 90% points. Its count includes its share of the bonds, so a formally empty shell has one too.", "Energies are from the Fermi level, and states are counted down to −12 eV, or −17 for W 5d. A shell may have gaps between its marks, so its centre is a mean and needn't be a level. Weight in a distant band can pull a mark far out, and the centre too.", "Densities of states are of both spins, and are converged to about 5%, except beside narrow peaks and in dips. Those at the Fermi level are averaged over about 0.1 eV, so beside a steep edge they take in its tail.", "The rest of the states lies in shells that aren't named, such as most elements' outer s, or in no orbital, as between the atoms. Most metals' empty p shells aren't projected on, so their neighbours' counts and shares take in part of that weight.", "These states are calculated without spin–orbit coupling, which would split Ir 5d and W 5d.", "The remaining notes are on the crystal's structure and ground state.", "r²SCAN puts the magnetic metals Cr, Fe and Co too low in energy beside many of their compounds, so one that has been made can seem unstable, most of all where that element is among its competing phases.", "r²SCAN can give a metal moments that are too large, or that the real one lacks, and can choose the wrong order."], "structure": {"cell": {"a": 2.768, "c": 19.016}, "sites": [["W", "2g", 0, 0, 0.1924], ["W", "2g", 0, 0, 0.3974], ["Fe", "1a", 0, 0, 0], ["Ir", "1d", 0.5, 0.5, 0.5], ["Ir", "2h", 0.5, 0.5, 0.092], ["Ir", "2h", 0.5, 0.5, 0.2948]], "relaxed_in": "r²SCAN", "starting_structure": "a calculated one from the Alexandria database"}, "values": {"filled_shells": {"W 5d": {"electrons_per_atom": 4.9, "centre_eV": -3.34, "lower_mark_eV": -6.4, "upper_mark_eV": -0.8}, "Fe 3d": {"electrons_per_atom": 6.5, "centre_eV": -3.84, "lower_mark_eV": -5.9, "upper_mark_eV": -1.2}, "Ir 5d": {"electrons_per_atom": 7.9, "centre_eV": -3.71, "lower_mark_eV": -6.2, "upper_mark_eV": -1.2}}, "states_at_the_fermi_level_per_eV_per_atom": 0.44, "mean_states_per_eV_per_atom_in_ranges_from_the_fermi_level": {"−1.5 to 0 eV": 0.78, "−0.3 to 0 eV": 0.47, "0 to 0.3 eV": 0.48, "0 to 1.5 eV": 0.74}, "shares_at_the_fermi_level_percent": {"W 5d": 43, "Ir 5d": 35, "Fe 3d": 14, "the rest": 8}, "states_at_the_fermi_level_per_eV_per_atom_of_its_element": {"W 5d": 0.46, "Fe 3d": 0.61, "Ir 5d": 0.31}}, "ground_state": {"method": "r²SCAN", "program": "our DFT code", "energy_above_hull_meV_per_atom": 31, "magnetic_order": "antiferromagnetic"}, "notes_on_the_results": {"notes": ["Within 1.5 eV of the Fermi level the density of states, per eV and atom and averaged over about 0.1 eV, is highest (1.08) at the lower end of that range. Within 1.5 eV of the Fermi level it is lowest (0.43) at −0.05 eV."]}, "run_times": {"this_property": ["Our DFT code, r²SCAN single point with density of states (20 atoms, 243 k-points, 1,156-point k-mesh for the density of states, spin-polarised): 60 s on 16 vCPUs (AMD EPYC)."]}}